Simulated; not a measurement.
{"series": "A film of tetragonal (P4mm) PbTiO₃ (001), 13 cation planes thick, at the polar bulk's lattice, between Pt(001) electrodes", "what_changes": "the film's endings", "about": "These values are gathered from the members' own records, and the series may have further members that aren't given here. A pair of members is compared in the methods that have both. The methods disagree on it if two put it in opposite orders, each by more than any stated margin, and it's otherwise too close to tell if one is within that margin. Signs are counted likewise. A percentage is null where the mean size is within the margin. Agreement between methods doesn't show that they're right.", "quantities": [{"quantity": "the electron barrier at the top electrode, with the polarisation pointing towards it, with HSE06's band edges, in eV", "methods_and_checks": ["Each is a shorted, periodic stack at 0 K, relaxed in r²SCAN+rVV10 in VASP from one domain, with interfaces that the learned potential PET-MAD proposed. The other methods are single points on that structure. The electrodes are strained onto the film, by amounts and in cells that can differ between members. An alloy is one ordered arrangement. A stack with an electrode of pure Fe, Co or Ni has collinear spin, and any other has no spin, even if it's magnetic. A barrier is the distance from the Fermi level to the film's band edge, extrapolated to its outermost cations along the straight line of the electrostatic potential at its middle's atoms, whose slope is the field. In a polar (001) fluorite that line is fitted with a tail from each face, which falls to 31% a plane, so its field is the one that the middle would have without the faces' distortions. The values with HSE06's edges are r²SCAN+rVV10's, moved by HSE06's shift of the edge in the film's bulk, so for one bulk their changes are r²SCAN+rVV10's own. These ideal interfaces miss our marks against measured ones, which are rough, oxidised and full of defects. Our 52 barriers with HSE06's edges are a mean of 0.6 eV (28%) off, counting three that we couldn't calculate as wholly wrong, and their changes between electrodes 0.47 eV (94%), with 71% of signs right. In GaN the Fermi level always came out too near the valence band, by up to 1.2 eV. In our own tests, HSE06 in the whole stack differed from its edges alone by a mean of 0.15 eV, and by up to 0.7 (25%). An electrode twice as thick moved two stacks' barriers by up to 0.07 eV (3%), and Quantum ESPRESSO matched VASP's PBEsol barriers to a mean of 0.01 eV (under 1%). Faces of nearly the same energy can have very different barriers, and the search can miss a lower one. Between HfO₂, Hf₀.₅Zr₀.₅O₂ and ZrO₂ on one electrode, beyond the usual shift between those films, 30% of the barriers differed by over 0.25 eV (14% of their mean), and the worst by 2.5 eV, which can reverse the change on switching. So such a difference may come from the face that was found, and not from the film or electrode."], "members": [{"member": "ending in PbO", "HSE06's edges on r²SCAN+rVV10's line-up": 1.44}, {"member": "ending in TiO₂", "note": "It has doubts on carriers that may spill into the film in r²SCAN+rVV10.", "HSE06's edges on r²SCAN+rVV10's line-up": 0.79}]}, {"quantity": "the electron barrier at the top electrode, with the polarisation pointing towards it, in eV", "methods_and_checks": ["Each is a shorted, periodic stack at 0 K, relaxed in r²SCAN+rVV10 in VASP from one domain, with interfaces that the learned potential PET-MAD proposed. The other methods are single points on that structure. The electrodes are strained onto the film, by amounts and in cells that can differ between members. An alloy is one ordered arrangement. A stack with an electrode of pure Fe, Co or Ni has collinear spin, and any other has no spin, even if it's magnetic. A barrier is the distance from the Fermi level to the film's band edge, extrapolated to its outermost cations along the straight line of the electrostatic potential at its middle's atoms, whose slope is the field. In a polar (001) fluorite that line is fitted with a tail from each face, which falls to 31% a plane, so its field is the one that the middle would have without the faces' distortions. These ideal interfaces miss our marks against measured ones, which are rough, oxidised and full of defects. Our 52 barriers with HSE06's edges are a mean of 0.6 eV (28%) off, counting three that we couldn't calculate as wholly wrong, and their changes between electrodes 0.47 eV (94%), with 71% of signs right. In GaN the Fermi level always came out too near the valence band, by up to 1.2 eV. In our own tests, HSE06 in the whole stack differed from its edges alone by a mean of 0.15 eV, and by up to 0.7 (25%). An electrode twice as thick moved two stacks' barriers by up to 0.07 eV (3%), and Quantum ESPRESSO matched VASP's PBEsol barriers to a mean of 0.01 eV (under 1%). Faces of nearly the same energy can have very different barriers, and the search can miss a lower one. Between HfO₂, Hf₀.₅Zr₀.₅O₂ and ZrO₂ on one electrode, beyond the usual shift between those films, 30% of the barriers differed by over 0.25 eV (14% of their mean), and the worst by 2.5 eV, which can reverse the change on switching. So such a difference may come from the face that was found, and not from the film or electrode."], "members": [{"member": "ending in PbO", "r²SCAN+rVV10": 0.92, "PBEsol": 0.74, "LDA": 0.67, "RPBE": 0.75, "TASK": 1.11}, {"member": "ending in TiO₂", "note": "It has doubts on carriers that may spill into the film in r²SCAN+rVV10.", "r²SCAN+rVV10": 0.27, "PBEsol": 0.1, "LDA": 0.06, "RPBE": 0.14, "TASK": 0.41}], "agreement": {"margin": 0.05, "all methods": {"on_each_member's_sign": {"agree": 2, "disagree": 0}, "on_each_pair's_order": {"agree": 1, "disagree": 0}}, "PBEsol against r²SCAN+rVV10": {"on_each_member's_sign": {"agree": 2, "disagree": 0}, "on_each_pair's_order": {"agree": 1, "disagree": 0}, "mean_difference": -0.175, "mean_absolute_difference_as_percent_of_the_mean_size": 29.4, "mean_absolute_difference_in_changes_between_members_as_percent_of_their_mean_size": 1.5}, "LDA against r²SCAN+rVV10": {"on_each_member's_sign": {"agree": 2, "disagree": 0}, "on_each_pair's_order": {"agree": 1, "disagree": 0}, "mean_difference": -0.23, "mean_absolute_difference_as_percent_of_the_mean_size": 38.7, "mean_absolute_difference_in_changes_between_members_as_percent_of_their_mean_size": 6.2}, "RPBE against r²SCAN+rVV10": {"on_each_member's_sign": {"agree": 2, "disagree": 0}, "on_each_pair's_order": {"agree": 1, "disagree": 0}, "mean_difference": -0.15, "mean_absolute_difference_as_percent_of_the_mean_size": 25.2, "mean_absolute_difference_in_changes_between_members_as_percent_of_their_mean_size": 6.2}, "TASK against r²SCAN+rVV10": {"on_each_member's_sign": {"agree": 2, "disagree": 0}, "on_each_pair's_order": {"agree": 1, "disagree": 0}, "mean_difference": 0.165, "mean_absolute_difference_as_percent_of_the_mean_size": 27.7, "mean_absolute_difference_in_changes_between_members_as_percent_of_their_mean_size": 7.7}}}, {"quantity": "the electron barrier at the top electrode, with the polarisation pointing away from it, with HSE06's band edges, in eV", "methods_and_checks": ["Each is a shorted, periodic stack at 0 K, relaxed in r²SCAN+rVV10 in VASP from one domain, with interfaces that the learned potential PET-MAD proposed. The other methods are single points on that structure. The electrodes are strained onto the film, by amounts and in cells that can differ between members. An alloy is one ordered arrangement. A stack with an electrode of pure Fe, Co or Ni has collinear spin, and any other has no spin, even if it's magnetic. A barrier is the distance from the Fermi level to the film's band edge, extrapolated to its outermost cations along the straight line of the electrostatic potential at its middle's atoms, whose slope is the field. In a polar (001) fluorite that line is fitted with a tail from each face, which falls to 31% a plane, so its field is the one that the middle would have without the faces' distortions. The values with HSE06's edges are r²SCAN+rVV10's, moved by HSE06's shift of the edge in the film's bulk, so for one bulk their changes are r²SCAN+rVV10's own. These ideal interfaces miss our marks against measured ones, which are rough, oxidised and full of defects. Our 52 barriers with HSE06's edges are a mean of 0.6 eV (28%) off, counting three that we couldn't calculate as wholly wrong, and their changes between electrodes 0.47 eV (94%), with 71% of signs right. In GaN the Fermi level always came out too near the valence band, by up to 1.2 eV. In our own tests, HSE06 in the whole stack differed from its edges alone by a mean of 0.15 eV, and by up to 0.7 (25%). An electrode twice as thick moved two stacks' barriers by up to 0.07 eV (3%), and Quantum ESPRESSO matched VASP's PBEsol barriers to a mean of 0.01 eV (under 1%). Faces of nearly the same energy can have very different barriers, and the search can miss a lower one. Between HfO₂, Hf₀.₅Zr₀.₅O₂ and ZrO₂ on one electrode, beyond the usual shift between those films, 30% of the barriers differed by over 0.25 eV (14% of their mean), and the worst by 2.5 eV, which can reverse the change on switching. So such a difference may come from the face that was found, and not from the film or electrode."], "members": [{"member": "ending in PbO", "HSE06's edges on r²SCAN+rVV10's line-up": 1.79}, {"member": "ending in TiO₂", "note": "It has doubts on carriers that may spill into the film in r²SCAN+rVV10.", "HSE06's edges on r²SCAN+rVV10's line-up": 1.32}]}, {"quantity": "the electron barrier at the top electrode, with the polarisation pointing away from it, in eV", "methods_and_checks": ["Each is a shorted, periodic stack at 0 K, relaxed in r²SCAN+rVV10 in VASP from one domain, with interfaces that the learned potential PET-MAD proposed. The other methods are single points on that structure. The electrodes are strained onto the film, by amounts and in cells that can differ between members. An alloy is one ordered arrangement. A stack with an electrode of pure Fe, Co or Ni has collinear spin, and any other has no spin, even if it's magnetic. A barrier is the distance from the Fermi level to the film's band edge, extrapolated to its outermost cations along the straight line of the electrostatic potential at its middle's atoms, whose slope is the field. In a polar (001) fluorite that line is fitted with a tail from each face, which falls to 31% a plane, so its field is the one that the middle would have without the faces' distortions. These ideal interfaces miss our marks against measured ones, which are rough, oxidised and full of defects. Our 52 barriers with HSE06's edges are a mean of 0.6 eV (28%) off, counting three that we couldn't calculate as wholly wrong, and their changes between electrodes 0.47 eV (94%), with 71% of signs right. In GaN the Fermi level always came out too near the valence band, by up to 1.2 eV. In our own tests, HSE06 in the whole stack differed from its edges alone by a mean of 0.15 eV, and by up to 0.7 (25%). An electrode twice as thick moved two stacks' barriers by up to 0.07 eV (3%), and Quantum ESPRESSO matched VASP's PBEsol barriers to a mean of 0.01 eV (under 1%). Faces of nearly the same energy can have very different barriers, and the search can miss a lower one. Between HfO₂, Hf₀.₅Zr₀.₅O₂ and ZrO₂ on one electrode, beyond the usual shift between those films, 30% of the barriers differed by over 0.25 eV (14% of their mean), and the worst by 2.5 eV, which can reverse the change on switching. So such a difference may come from the face that was found, and not from the film or electrode."], "members": [{"member": "ending in PbO", "r²SCAN+rVV10": 1.27, "PBEsol": 1.06, "LDA": 1.01, "RPBE": 1.1, "TASK": 1.56}, {"member": "ending in TiO₂", "note": "It has doubts on carriers that may spill into the film in r²SCAN+rVV10.", "r²SCAN+rVV10": 0.8, "PBEsol": 0.62, "LDA": 0.58, "RPBE": 0.66, "TASK": 1.02}], "agreement": {"margin": 0.05, "all methods": {"on_each_member's_sign": {"agree": 2, "disagree": 0}, "on_each_pair's_order": {"agree": 1, "disagree": 0}}, "PBEsol against r²SCAN+rVV10": {"on_each_member's_sign": {"agree": 2, "disagree": 0}, "on_each_pair's_order": {"agree": 1, "disagree": 0}, "mean_difference": -0.195, "mean_absolute_difference_as_percent_of_the_mean_size": 18.8, "mean_absolute_difference_in_changes_between_members_as_percent_of_their_mean_size": 6.4}, "LDA against r²SCAN+rVV10": {"on_each_member's_sign": {"agree": 2, "disagree": 0}, "on_each_pair's_order": {"agree": 1, "disagree": 0}, "mean_difference": -0.24, "mean_absolute_difference_as_percent_of_the_mean_size": 23.2, "mean_absolute_difference_in_changes_between_members_as_percent_of_their_mean_size": 8.5}, "RPBE against r²SCAN+rVV10": {"on_each_member's_sign": {"agree": 2, "disagree": 0}, "on_each_pair's_order": {"agree": 1, "disagree": 0}, "mean_difference": -0.155, "mean_absolute_difference_as_percent_of_the_mean_size": 15.0, "mean_absolute_difference_in_changes_between_members_as_percent_of_their_mean_size": 6.4}, "TASK against r²SCAN+rVV10": {"on_each_member's_sign": {"agree": 2, "disagree": 0}, "on_each_pair's_order": {"agree": 1, "disagree": 0}, "mean_difference": 0.255, "mean_absolute_difference_as_percent_of_the_mean_size": 24.6, "mean_absolute_difference_in_changes_between_members_as_percent_of_their_mean_size": 14.9}}}, {"quantity": "the upward polarisation in the film's middle, as a share of the bulk's at the same strain, after relaxing from the upward state", "methods_and_checks": ["Each is a shorted, periodic stack at 0 K, relaxed in r²SCAN+rVV10 in VASP from one domain, with interfaces that the learned potential PET-MAD proposed. The other methods are single points on that structure. The electrodes are strained onto the film, by amounts and in cells that can differ between members. An alloy is one ordered arrangement. A stack with an electrode of pure Fe, Co or Ni has collinear spin, and any other has no spin, even if it's magnetic. The barriers' changes on switching also miss our mark. Eight are a mean of 0.7 eV (130%) from measured ones, which is worse than guessing no change. SrRuO₃'s screening length on BaTiO₃ is 2.1 and 3.4 times two measured ones. An electrode twice as thick moved two stacks' changes by 0.05 eV (14 and 10%). Faces of nearly the same energy can have very different barriers, and the search can miss a lower one. Between HfO₂, Hf₀.₅Zr₀.₅O₂ and ZrO₂ on one electrode, beyond the usual shift between those films, 30% of the barriers differed by over 0.25 eV (14% of their mean), and the worst by 2.5 eV, which can reverse the change on switching. So such a difference may come from the face that was found, and not from the film or electrode."], "members": [{"member": "ending in PbO", "r²SCAN+rVV10": 0.96}, {"member": "ending in TiO₂", "note": "It has doubts on carriers that may spill into the film in r²SCAN+rVV10.", "r²SCAN+rVV10": 0.91}]}, {"quantity": "the top electrode's electron barrier with the polarisation pointing away from it, less that with it pointing towards it, in eV", "methods_and_checks": ["Each is a shorted, periodic stack at 0 K, relaxed in r²SCAN+rVV10 in VASP from one domain, with interfaces that the learned potential PET-MAD proposed. The other methods are single points on that structure. The electrodes are strained onto the film, by amounts and in cells that can differ between members. An alloy is one ordered arrangement. A stack with an electrode of pure Fe, Co or Ni has collinear spin, and any other has no spin, even if it's magnetic. A barrier is the distance from the Fermi level to the film's band edge, extrapolated to its outermost cations along the straight line of the electrostatic potential at its middle's atoms, whose slope is the field. In a polar (001) fluorite that line is fitted with a tail from each face, which falls to 31% a plane, so its field is the one that the middle would have without the faces' distortions. A cubic electrode on a perovskite starts from one registry in both polarities, and otherwise each polarity has its own lowest interfaces. A change in their bonding can outweigh the imperfect screening, and reverse the sign. The barriers' changes on switching also miss our mark. Eight are a mean of 0.7 eV (130%) from measured ones, which is worse than guessing no change. SrRuO₃'s screening length on BaTiO₃ is 2.1 and 3.4 times two measured ones. An electrode twice as thick moved two stacks' changes by 0.05 eV (14 and 10%). Faces of nearly the same energy can have very different barriers, and the search can miss a lower one. Between HfO₂, Hf₀.₅Zr₀.₅O₂ and ZrO₂ on one electrode, beyond the usual shift between those films, 30% of the barriers differed by over 0.25 eV (14% of their mean), and the worst by 2.5 eV, which can reverse the change on switching. So such a difference may come from the face that was found, and not from the film or electrode."], "members": [{"member": "ending in PbO", "r²SCAN+rVV10": 0.35, "PBEsol": 0.32, "LDA": 0.34, "RPBE": 0.35, "TASK": 0.44}, {"member": "ending in TiO₂", "note": "It has doubts on carriers that may spill into the film in r²SCAN+rVV10.", "r²SCAN+rVV10": 0.53, "PBEsol": 0.52, "LDA": 0.52, "RPBE": 0.53, "TASK": 0.61}], "agreement": {"margin": 0.05, "all methods": {"on_each_member's_sign": {"agree": 2, "disagree": 0}, "on_each_pair's_order": {"agree": 1, "disagree": 0}}, "PBEsol against r²SCAN+rVV10": {"on_each_member's_sign": {"agree": 2, "disagree": 0}, "on_each_pair's_order": {"agree": 1, "disagree": 0}, "mean_difference": -0.02, "mean_absolute_difference_as_percent_of_the_mean_size": 4.5, "mean_absolute_difference_in_changes_between_members_as_percent_of_their_mean_size": 11.1}, "LDA against r²SCAN+rVV10": {"on_each_member's_sign": {"agree": 2, "disagree": 0}, "on_each_pair's_order": {"agree": 1, "disagree": 0}, "mean_difference": -0.01, "mean_absolute_difference_as_percent_of_the_mean_size": 2.3, "mean_absolute_difference_in_changes_between_members_as_percent_of_their_mean_size": 0.0}, "RPBE against r²SCAN+rVV10": {"on_each_member's_sign": {"agree": 2, "disagree": 0}, "on_each_pair's_order": {"agree": 1, "disagree": 0}, "mean_difference": 0.0, "mean_absolute_difference_as_percent_of_the_mean_size": 0.0, "mean_absolute_difference_in_changes_between_members_as_percent_of_their_mean_size": 0.0}, "TASK against r²SCAN+rVV10": {"on_each_member's_sign": {"agree": 2, "disagree": 0}, "on_each_pair's_order": {"agree": 1, "disagree": 0}, "mean_difference": 0.085, "mean_absolute_difference_as_percent_of_the_mean_size": 19.3, "mean_absolute_difference_in_changes_between_members_as_percent_of_their_mean_size": 5.6}}}, {"quantity": "the top electrode's effective screening length, in Å", "methods_and_checks": ["Each is a shorted, periodic stack at 0 K, relaxed in r²SCAN+rVV10 in VASP from one domain, with interfaces that the learned potential PET-MAD proposed. The other methods are single points on that structure. The electrodes are strained onto the film, by amounts and in cells that can differ between members. An alloy is one ordered arrangement. A stack with an electrode of pure Fe, Co or Ni has collinear spin, and any other has no spin, even if it's magnetic. A barrier is the distance from the Fermi level to the film's band edge, extrapolated to its outermost cations along the straight line of the electrostatic potential at its middle's atoms, whose slope is the field. In a polar (001) fluorite that line is fitted with a tail from each face, which falls to 31% a plane, so its field is the one that the middle would have without the faces' distortions. The effective screening length is ε₀ times the barrier's change on switching, over the displacement field's. A cubic electrode on a perovskite starts from one registry in both polarities, and otherwise each polarity has its own lowest interfaces. A change in their bonding can outweigh the imperfect screening, and reverse the sign. The barriers' changes on switching also miss our mark. Eight are a mean of 0.7 eV (130%) from measured ones, which is worse than guessing no change. SrRuO₃'s screening length on BaTiO₃ is 2.1 and 3.4 times two measured ones. An electrode twice as thick moved two stacks' changes by 0.05 eV (14 and 10%). Faces of nearly the same energy can have very different barriers, and the search can miss a lower one. Between HfO₂, Hf₀.₅Zr₀.₅O₂ and ZrO₂ on one electrode, beyond the usual shift between those films, 30% of the barriers differed by over 0.25 eV (14% of their mean), and the worst by 2.5 eV, which can reverse the change on switching. So such a difference may come from the face that was found, and not from the film or electrode."], "members": [{"member": "ending in PbO", "r²SCAN+rVV10": 0.018}, {"member": "ending in TiO₂", "note": "It has doubts on carriers that may spill into the film in r²SCAN+rVV10.", "r²SCAN+rVV10": 0.029}]}, {"quantity": "the field along the polarisation, in MV/cm", "methods_and_checks": ["Each is a shorted, periodic stack at 0 K, relaxed in r²SCAN+rVV10 in VASP from one domain, with interfaces that the learned potential PET-MAD proposed. The other methods are single points on that structure. The electrodes are strained onto the film, by amounts and in cells that can differ between members. An alloy is one ordered arrangement. A stack with an electrode of pure Fe, Co or Ni has collinear spin, and any other has no spin, even if it's magnetic. A barrier is the distance from the Fermi level to the film's band edge, extrapolated to its outermost cations along the straight line of the electrostatic potential at its middle's atoms, whose slope is the field. In a polar (001) fluorite that line is fitted with a tail from each face, which falls to 31% a plane, so its field is the one that the middle would have without the faces' distortions. A cubic electrode on a perovskite starts from one registry in both polarities, and otherwise each polarity has its own lowest interfaces. A change in their bonding can outweigh the imperfect screening, and reverse the sign. The barriers' changes on switching also miss our mark. Eight are a mean of 0.7 eV (130%) from measured ones, which is worse than guessing no change. SrRuO₃'s screening length on BaTiO₃ is 2.1 and 3.4 times two measured ones. An electrode twice as thick moved two stacks' changes by 0.05 eV (14 and 10%). Faces of nearly the same energy can have very different barriers, and the search can miss a lower one. Between HfO₂, Hf₀.₅Zr₀.₅O₂ and ZrO₂ on one electrode, beyond the usual shift between those films, 30% of the barriers differed by over 0.25 eV (14% of their mean), and the worst by 2.5 eV, which can reverse the change on switching. So such a difference may come from the face that was found, and not from the film or electrode."], "members": [{"member": "ending in PbO", "r²SCAN+rVV10": -1.38, "PBEsol": -1.27, "LDA": -1.37, "RPBE": -1.39, "TASK": -1.77}, {"member": "ending in TiO₂", "note": "It has doubts on carriers that may spill into the film in r²SCAN+rVV10.", "r²SCAN+rVV10": -2.15, "PBEsol": -2.1, "LDA": -2.11, "RPBE": -2.12, "TASK": -2.45}], "agreement": {"margin": 0.3, "all methods": {"on_each_member's_sign": {"agree": 2, "disagree": 0}, "on_each_pair's_order": {"agree": 1, "disagree": 0}}, "PBEsol against r²SCAN+rVV10": {"on_each_member's_sign": {"agree": 2, "disagree": 0}, "on_each_pair's_order": {"agree": 1, "disagree": 0}, "mean_difference": 0.08, "mean_absolute_difference_as_percent_of_the_mean_size": 4.5, "mean_absolute_difference_in_changes_between_members_as_percent_of_their_mean_size": 7.8}, "LDA against r²SCAN+rVV10": {"on_each_member's_sign": {"agree": 2, "disagree": 0}, "on_each_pair's_order": {"agree": 1, "disagree": 0}, "mean_difference": 0.025, "mean_absolute_difference_as_percent_of_the_mean_size": 1.4, "mean_absolute_difference_in_changes_between_members_as_percent_of_their_mean_size": 3.9}, "RPBE against r²SCAN+rVV10": {"on_each_member's_sign": {"agree": 2, "disagree": 0}, "on_each_pair's_order": {"agree": 1, "disagree": 0}, "mean_difference": 0.01, "mean_absolute_difference_as_percent_of_the_mean_size": 1.1, "mean_absolute_difference_in_changes_between_members_as_percent_of_their_mean_size": 5.2}, "TASK against r²SCAN+rVV10": {"on_each_member's_sign": {"agree": 2, "disagree": 0}, "on_each_pair's_order": {"agree": 1, "disagree": 0}, "mean_difference": -0.345, "mean_absolute_difference_as_percent_of_the_mean_size": 19.5, "mean_absolute_difference_in_changes_between_members_as_percent_of_their_mean_size": 11.7}}}]}